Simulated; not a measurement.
{"formula": "KB5O7(OH)2·H2O", "space_group": "P2_1/c", "property": "effective masses", "method": {"name": "r²SCAN+rVV10 without spin–orbit coupling or phonons, as the bare bands' conductivity masses, averaged over each edge's carriers at 300 K", "program": "The DFT code and BoltzTraP2 26.3.1", "known_error": "We have no test on bands as narrow as its holes', whose masses depend strongly on the functional, and whose real carriers often hop as small polarons, while in our tests the electrons' masses of 12 semiconductors were 8% off HSE06's."}, "notes": ["The layers lie in the bc plane.", "A carrier's mass is the harmonic mean over directions.", "The distance to the next band is the least at one k-point, among the states within 0.1 eV of the edge.", "A density-of-states mass gives the effective density of states at 300 K, and can lie under the conductivity mass where a band isn't parabolic.", "The remaining notes are on the crystal's structure and ground state.", "The gap in r²SCAN+rVV10 is typically 20 to 30% too narrow, by our tests."], "structure": {"cell": {"a": 9.415, "b": 7.384, "c": 11.275, "beta": 97.55}, "sites": [["K", "4e", 0.1705, 0.068, 0.2331], ["H", "4e", 0.4057, 0.1784, 0.4848], ["H", "4e", 0.4071, 0.6925, 0.78], ["H", "4e", 0.4431, 0.6572, 0.6071], ["H", "4e", 0.4596, 0.0664, 0.7238], ["B", "4e", 0.068, 0.6917, 0.0656], ["B", "4e", 0.1329, 0.0921, 0.9281], ["B", "4e", 0.2041, 0.5497, 0.2451], ["B", "4e", 0.2485, 0.0242, 0.5372], ["B", "4e", 0.3297, 0.6133, 0.4501], ["O", "4e", 0.042, 0.1981, 0.986], ["O", "4e", 0.1062, 0.6854, 0.1851], ["O", "4e", 0.1202, 0.0775, 0.8081], ["O", "4e", 0.1387, 0.5909, 0.9884], ["O", "4e", 0.2358, -0.0021, 1.0023], ["O", "4e", 0.2776, 0.05, 0.6574], ["O", "4e", 0.3134, 0.6385, 0.33], ["O", "4e", 0.3189, 0.1098, 0.4557], ["O", "4e", 0.4377, 0.6975, 0.5208], ["O", "4e", 0.4432, 0.5895, 0.7371]], "relaxed_in": "r²SCAN+rVV10", "starting_structure": "a measured one from the Crystallography Open Database"}, "values": {"electron_mass_mₑ": 0.57, "electron_masses_by_direction_mₑ": {"along b": 0.53, "at 2° from a": 0.56, "at 2° from the normal to the ab plane": 0.64}, "electron_mass_within_layers_mₑ": 0.58, "electron_density_of_states_mass_mₑ": 0.57, "effective_density_of_conduction_states_at_300_K_per_cm3": 1.1e+19, "conduction_bottom_at": "Γ", "distance_to_the_next_conduction_band_eV": 0.71, "hole_mass_mₑ": 17, "hole_masses_by_direction_mₑ": {"at 15° from [10−1]": 14, "along b": 14, "at 22° from the normal to the bc plane": 35}, "hole_mass_within_layers_mₑ": 14, "hole_density_of_states_mass_mₑ": 11, "effective_density_of_valence_states_at_300_K_per_cm3": 8.8e+20, "valence_top_at": "Γ", "distance_to_the_next_valence_band_eV": 0.0}, "ground_state": {"method": "r²SCAN+rVV10", "program": "dft", "energy_above_hull_meV_per_atom": 0, "magnetic_order": "none"}, "run_times": {"this_property": ["r²SCAN+rVV10 single point with band energies, 6 runs (80 atoms, 18 k-points): from 14 s (bands at 5 k-points) to 1.9 min (bands at 320 k-points) on 16 vCPUs (AMD EPYC), summing to 6.9 min.", "BoltzTraP2, band interpolation and Boltzmann transport (80 atoms, 15 bands, 345 irreducible k-points): 18 s on 4 vCPUs (AMD EPYC).", "Together these used 1.9 vCPU-hours."]}}